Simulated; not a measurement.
{"formula": "SrAu2F8", "space_group": "I422", "property": "large polarons", "method": {"name": "r²SCAN, by Fröhlich's model and Feynman's solution of it, from the band masses, the Born charges and the vibrations at Γ", "program": "dft", "known_error": "In our tests on six simple semiconductors and halides, the electrons' coupling lay within 20% of the value that follows from measurements in five (listed by Devreese, arXiv:cond-mat/0004497) and was half of it in CuCl (whose measured phonon we took from memory), and holes, edges of d or f bands and compounds of Pb, Bi or Po weren't tested."}, "notes": ["Spin–orbit coupling is left out. Where an edge is made of the levels of Au, other than s levels, it can change that carrier's mass severalfold, and the other values change with the mass.", "Masses are in electron masses, at the polar phonons' energy from each band edge, and α is the Fröhlich coupling. The model leaves out short-range forces, which can trap a carrier whatever its α.", "Here k is in the reciprocal vectors of the cell that is given.", "The remaining notes are on the crystal's structure and ground state.", "In our tests on compounds of Rh, Ir, Pd, Pt or Au with oxygen or a halogen, the gap in r²SCAN was typically 30 to 50% narrower than HSE06's, which may itself be too wide."], "caution": "The crystal's structure or ground state is in some doubt; see the notes after the results.", "values": {"electron_frohlich_coupling": 6.93, "electron_polaron_binding_meV": null, "electron_polaron_mass_m_e": null, "hole_frohlich_coupling": null, "hole_polaron_binding_meV": null, "hole_polaron_mass_m_e": null, "mean_longitudinal_polar_phonon_meV": 34}, "structure": {"cell": {"a": 5.729, "c": 11.086}, "sites": [["Sr", "2a", 0, 0, 0], ["Au", "4d", 0, 0.5, 0.25], ["F", "16k", 0.164, 0.3244, 0.8726]], "relaxed_in": "r²SCAN", "starting_structure": "a calculated one, made by putting other elements into a structure from the Materials Project or the Crystallography Open Database and relaxing it with the learned potential PET-OMat"}, "ground_state": {"method": "r²SCAN", "program": "dft", "energy_above_hull_meV_per_atom": 7, "magnetic_order": "none"}, "notes_on_the_results": {"notes": ["ε∞ is 2.41 and ε₀ is 4.36, and 1/ε∞ − 1/ε₀, as a mean over directions, is 0.186. The longitudinal polar modes that screen most lie between 15 and 77 meV. One mean stands for them only roughly.", "Electrons, at the zone-boundary point k = (0.5, 0.5, 0): the conductivity mass is 2.8, and α uses ⟨√m⟩² = 3.1. Summed over the polar modes, α is 6.93, and with a mean phonon of 34 meV the length √(ħ/2mω) is 6.0 Å. The polaron is bound by 272 meV, and its mass is 86. With the band's anisotropy, the coupling is taken to add to the polaron's mass as α = 7.97 would in a round band. By direction and band, the masses run from about 1.4 to 6.2 or more, so one mass stands for them only roughly. The polaron's binding and mass count as no value, since so strongly coupled a carrier may well trap itself and hop, which a large polaron's model doesn't describe.", "Holes, at the zone-boundary point k = (0, 0, 1): the conductivity mass is 2.8, and α uses ⟨√m⟩² = 2.9. Summed over the polar modes, α is 6.64, and with a mean phonon of 34 meV the length √(ħ/2mω) is 6.2 Å. The polaron is bound by 261 meV, and its mass is 38. The polaron's binding and mass are unsure, since so strongly coupled a carrier may well trap itself and hop, which a large polaron's model doesn't describe. None of these numbers for the holes counts as a value, since in r²SCAN another valley at the zone-boundary point k = (0.5, 0.5, 0), or a flat stretch of the band, lies within 0.05 eV of their edge, and the model leaves that out.", "The remaining notes are on the crystal's structure and ground state.", "The crystal lies 7 meV per atom above another structure of this formula, one built by analogy with a form of BaAu₂F₈, in space group I-4."]}, "run_times": {"this_property": ["r²SCAN DFPT Γ-point phonons, permittivity and Born charges with their ground state (11 atoms, 75 k-points, further k-points of its own for the field's response): 22 s on 16 vCPUs (AMD EPYC).", "r²SCAN single point with band energies, 5 runs (11 atoms, 75 k-points): from 9 s (bands at 3 k-points) to 21 s (bands at 49 k-points) on 4 vCPUs (AMD EPYC), summing to 71 s.", "Together these used 11 vCPU-minutes."]}}